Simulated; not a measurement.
{"formula": "Zr2Al4C5", "space_group": "R-3m", "property": "orbital make-up of the electronic states", "method": {"name": "r²SCAN, with Löwdin's projections of the states", "program": "our DFT code", "known_error": "In our tests on 61 crystals, our DFT code and VASP agreed within 0.05 eV on a centre and 1 point on a share nine times in ten, but another choice of orbitals often changes a share by 10 to 60% of itself, and typically moves a centre by 0.1 eV, or by 0.3 for an early metal's d and 0.7 for a metal's p."}, "notes": ["Our DFT code projects the states on free atoms' orbitals, made orthogonal by Löwdin's method, and our own script averages over energy, so counts and shares are approximate.", "A shell's centre is the mean energy of the middle 80% of its filled states, over all its element's atoms, and its marks are the means around their 10% and 90% points. Its count includes its share of the bonds, so a formally empty shell has one too.", "Energies are from the Fermi level, and states are counted down to −17 eV. A shell may have gaps between its marks, so its centre is a mean and needn't be a level. Weight in a distant band can pull a mark far out, and the centre too.", "Densities of states are of both spins, and are converged to about 5%, except beside narrow peaks and in dips. Those at the Fermi level are averaged over about 0.1 eV, so beside a steep edge they take in its tail.", "The rest of the states lies in shells that aren't named, such as most elements' outer s, or in no orbital, as between the atoms. Most metals' empty p shells aren't projected on, so their neighbours' counts and shares take in part of that weight.", "The remaining notes are on the crystal's structure and ground state.", "A measured crystal that otherwise matches it is reported with a distortion to a lower symmetry, which the calculated one lacks."], "structure": {"cell": {"a": 3.342, "c": 41.013}, "sites": [["Zr", "6c", 0, 0, 0.3665], ["Al", "6c", 0, 0, 0.0891], ["Al", "6c", 0, 0, 0.1891], ["C", "3a", 0, 0, 0], ["C", "6c", 0, 0, 0.1363], ["C", "6c", 0, 0, 0.2662]], "relaxed_in": "r²SCAN", "starting_structure": "a measured one from the Crystallography Open Database"}, "values": {"filled_shells": {"Zr 4d": {"electrons_per_atom": 2.7, "centre_eV": null, "lower_mark_eV": null, "upper_mark_eV": -1.4}, "Al 3p": {"electrons_per_atom": 1.5, "centre_eV": null, "lower_mark_eV": null, "upper_mark_eV": -1.5}, "C 2p": {"electrons_per_atom": 3.7, "centre_eV": -2.76, "lower_mark_eV": -5.5, "upper_mark_eV": -0.8}}, "states_at_the_fermi_level_per_eV_per_atom": 0.17, "mean_states_per_eV_per_atom_in_ranges_from_the_fermi_level": {"−1.5 to 0 eV": 0.38, "−0.3 to 0 eV": 0.19, "0 to 0.3 eV": 0.11, "0 to 1.5 eV": 0.1}, "shares_at_the_fermi_level_percent": {"C 2p": 73, "Zr 4d": 19, "Al 3p": 3, "the rest": 5}, "states_at_the_fermi_level_per_eV_per_atom_of_its_element": {"Zr 4d": 0.18, "Al 3p": 0.016, "C 2p": 0.28}}, "ground_state": {"method": "r²SCAN", "program": "our DFT code", "energy_above_hull_meV_per_atom": 28, "magnetic_order": "none"}, "notes_on_the_results": {"notes": ["Part of Zr 4d lies far down, among the s bands, which pull its lower mark down to −9.5 eV, and can pull its centre too, which comes out at −3.64 eV, so neither is given as a value.", "Part of Al 3p lies far down, among the s bands, which pull its lower mark down to −11.8 eV, and can pull its centre too, which comes out at −6.08 eV, so neither is given as a value.", "Within 1.5 eV of the Fermi level the density of states, per eV and atom and averaged over about 0.1 eV, is highest (0.66) at −1.45 eV. Within 1.5 eV of the Fermi level it is lowest (0.071) at +0.35 eV.", "The remaining notes are on the crystal's structure and ground state.", "The crystal's relaxation began in space group R3m with 11 atoms in the primitive cell, and ended within 0.03 Å of the higher symmetry of space group R-3m."]}, "run_times": {"this_property": ["Our DFT code, r²SCAN single point with density of states (11 atoms, 12×12×12 k-mesh, 23×23×23 k-mesh for the density of states): 50 s on 16 vCPUs (Intel Xeon)."]}}